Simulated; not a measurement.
{"formula": "La3Ag", "space_group": "P4/mmm", "property": "optical response and colour of a metal", "method": {"name": "r²SCAN", "program": "dft", "known_error": "In our tests on 21 metals, its reflectance near 633 nm missed the measured one by 4 percentage points in the median, but by 19 to 28 in copper, TiN and AuAl₂, and in an earlier test by 38 in VN."}, "notes": ["The spectrum is that of independent particles, without local fields or spin–orbit coupling. The free electrons' damping isn't calculated, but taken as 0.1 eV. The transitions between bands are smeared by 0.1 eV, and their lifetimes, which would smooth peaks and dips, are left out.", "A reflectance is a flat surface's at normal incidence, and the colour is that of its mirror reflection in daylight. They and ε are means over polarisations. The film is free-standing and has that mean ε, and the sunlight is AM1.5G. The sphere is far smaller than the wavelength, and a value for a range is a mean over photon energy.", "r²SCAN puts the filled d bands of Ag too high, so any transitions from them begin too low, in a true metal by some tenths of an eV. These are the figures of the magnetic order that is given, and can change much with that order. The plasma energy and colour can be far off if the moments are false. r²SCAN misplaces the f levels of La, so the transitions from or to them are unreliable.", "The lowest plasmon is taken as the first energy at which ε₁ rises through zero with an ε₂ under 2, or under 5 if that zero is sharp. The strongest peak of energy loss can lie far higher. Over 8 eV ε₁ often grazes zero, so the plasmon can be many eV wide, and another zero could have counted. Its energy hasn't been tested against measurement."], "caution": "The crystal's structure or ground state is in some doubt; see the notes after the results.", "values": {"unscreened_plasma_energy_of_free_electrons_eV": 4.32, "least_unscreened_plasma_energy_over_polarisations_eV": 4.13, "polarisation_of_plasmon_and_onset": "none, as they are those of the mean ε", "lowest_plasmon_eV": 9.95, "interband_onset_eV": null, "reflectance_percent": {"450 nm": 62, "550 nm": 68, "633 nm": 68, "650 nm": 68}, "permittivity_at_633_nm": {"ε1": -13, "ε2": 19}, "interband_ε2": {"0.5 eV": 72, "0.75 eV": 56, "1 eV": 48, "1.25 eV": 37, "1.5 eV": 27, "2 eV": 18, "3 eV": 8.4, "5 eV": 3.9}, "plasmonic_quality_−ε1/ε2_at_633_nm": 0.68, "colour_CIELAB": {"L*": 86, "a*": -1, "b*": 5, "C*": 5}, "sunlight_absorbed_by_an_opaque_piece_percent": 30, "daylight_through_a_10_nm_film_percent": 26, "width_of_hyperbolic_range_eV": 0.0, "absorption_of_a_small_sphere_in_water_um2_per_um3": {"400 to 700 nm": 19, "700 to 1350 nm": 3.9}, "mean_interband_ε2_from_800_to_2500_nm": 46}, "structure": {"cell": {"a": 3.822, "c": 8.832}, "sites": [["La", "1a", 0, 0, 0], ["La", "2h", 0.5, 0.5, 0.2871], ["Ag", "1b", 0, 0, 0.5]], "relaxed_in": "r²SCAN", "starting_structure": "a calculated one from the Alexandria database"}, "ground_state": {"method": "r²SCAN", "program": "dft", "energy_above_hull_meV_per_atom": 20, "magnetic_order": "ferromagnetic", "kind_of_order_is_decided_in_this_method": false}, "notes_on_the_results": {"notes": ["The free electrons' plasma energy is 4.32 eV (4.4 across c and 4.1 along c). With the transitions between bands, the lowest plasmon lies at 9.95 eV, where the mean ε₁ rises through zero and ε₂, with the free electrons' part, is 0.77.", "Up to 8 eV, the mean ε₂ of the transitions between bands has a local peak of 3.2 at 6.8 eV. It is already over 1 at 0.3 eV, the lowest energy that is looked at, so no onset is given. A clear window, in which it stays under 1 just above the plasmon, is looked for only where the plasmon lies under 5 eV.", "At 633 nm, depending on the polarisation, it reflects 67% across c and 70% along c, a contrast of 3 points.", "The absorption of a small sphere of it in water has no strong, clear peak between 0.5 and 5 eV, but rises to 126 μm² per μm³ by 5 eV. The sphere's plasmon needs ε₁ near −3.5 and a small ε₂.", "The remaining notes are on the crystal's structure and ground state.", "The magnetic order is undecided, since the lowest states are too close to rank with confidence. DFT often gives a metal weak moments that the real one lacks, so this one's may not be real."]}, "run_times": {"this_property": ["r²SCAN single point with independent-particle optics (4 atoms, 1,620 k-points, 405-point k-mesh for the optics, 100 bands, k·p interpolation between the k-points, spin-polarised): 2.1 min on 4 vCPUs (AMD EPYC)."]}}